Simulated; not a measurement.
{"material": "amorphous Hf₅₄Si₂₅Al₂₁ oxynitride with 30% N", "nominal_atomic_percent": {"Al": 7.93, "Hf": 20.39, "N": 18.67, "O": 43.56, "Si": 9.44}, "how_its_cells_were_made": "The learned potential PET-MAD-S 1.6 cooled 6 melts of about 99 atoms (starting temperature 4000 to 4500 K) at 89 to 98 K/ps, with its pressure corrected to DFT's, to 45% of their starting temperature, and then to 300 K in a few ps. VASP, in r²SCAN+rVV10 without spin, then relaxed each glass's atoms and volume at 0 K. Springs kept the hot anions from pairing. So fast a quench leaves more disorder than a real glass has, and the composition may really crystallise or unmix.", "cell": "Number 4 of 6. One cell's values scatter about the glass's.", "atoms_in_the_cell": {"Al": 8, "Hf": 20, "N": 18, "O": 43, "Si": 9}, "structure": {"method": "A learned potential's quench, last relaxed in r²SCAN+rVV10 by our DFT code.", "cubic_cell_side_angstrom": 10.558, "positions_angstrom": {"Al": [[0.99, 4.05, 8.39], [9.0, 2.92, 6.99], [1.56, 3.29, 1.02], [7.93, 5.72, 4.43], [3.42, 8.02, 8.34], [10.05, 6.0, 6.3], [2.04, 0.04, 9.5], [1.18, 9.51, 1.66]], "Hf": [[3.7, 3.44, 8.92], [6.74, 4.22, 9.72], [2.98, 2.49, 5.87], [7.76, 0.11, 2.54], [3.88, 8.84, 1.07], [4.43, 1.48, 0.88], [4.22, 3.93, 3.28], [10.42, 3.37, 4.01], [6.14, 3.38, 6.41], [1.79, 6.34, 2.61], [4.63, 0.43, 8.53], [7.39, 3.32, 2.31], [2.61, 10.33, 4.17], [2.78, 5.54, 5.73], [6.69, 7.93, 10.41], [7.12, 10.31, 6.33], [10.03, 8.39, 3.84], [6.7, 6.38, 7.32], [0.24, 0.17, 6.54], [9.48, 5.43, 1.42]], "N": [[8.72, 4.57, 3.28], [0.69, 4.46, 2.17], [0.44, 1.78, 0.6], [6.36, 8.07, 6.28], [8.17, 4.04, 0.55], [2.46, 3.97, 7.34], [4.77, 10.22, 10.49], [6.7, 0.15, 4.39], [10.1, 10.05, 2.19], [8.14, 8.78, 9.16], [3.01, 6.85, 1.14], [3.98, 1.52, 4.21], [4.62, 7.66, 9.71], [6.07, 1.41, 2.17], [9.05, 9.59, 6.68], [3.1, 1.54, 9.56], [8.91, 1.85, 2.73], [3.26, 5.67, 3.78]], "O": [[7.08, 5.1, 5.83], [6.96, 6.25, 9.38], [10.11, 1.84, 5.93], [9.16, 6.89, 4.95], [1.82, 4.0, 9.94], [7.37, 10.0, 0.59], [5.64, 4.34, 2.06], [0.91, 1.65, 3.28], [0.71, 9.64, 4.93], [2.93, 10.45, 2.08], [3.18, 2.97, 1.7], [10.22, 2.87, 8.52], [5.72, 8.31, 1.85], [1.68, 8.46, 2.99], [4.37, 4.94, 10.14], [6.56, 6.53, 3.71], [8.04, 8.68, 3.21], [0.52, 0.49, 8.69], [4.94, 10.06, 6.7], [5.37, 4.77, 7.8], [10.53, 6.44, 10.48], [0.17, 8.16, 8.33], [1.05, 6.45, 5.55], [2.95, 9.67, 8.28], [3.76, 7.43, 6.69], [4.35, 4.03, 5.42], [10.3, 6.98, 2.54], [7.73, 6.94, 1.32], [7.71, 3.76, 8.03], [1.74, 3.69, 4.82], [5.48, 2.58, 10.0], [2.32, 6.76, 9.06], [4.62, 2.19, 7.34], [2.21, 0.66, 6.08], [6.23, 2.9, 4.29], [0.27, 5.6, 8.01], [8.77, 1.09, 9.69], [6.69, 0.27, 8.49], [9.68, 4.28, 5.95], [7.55, 1.86, 6.48], [1.85, 9.29, 0.09], [3.98, 8.97, 4.58], [8.74, 6.84, 7.39]], "Si": [[7.78, 10.38, 9.62], [0.63, 6.78, 9.09], [4.8, 8.58, 5.93], [10.27, 1.63, 9.63], [3.64, 6.35, 10.28], [5.65, 1.37, 3.87], [10.36, 1.18, 2.15], [9.12, 8.38, 7.86], [6.96, 7.58, 2.63]]}}, "density": {"method": "The volume that VASP's r²SCAN+rVV10 gave after the learned potential's quench.", "known_error": "It was 4% from the measured density (root mean square) in 45 oxide glasses and dense films.", "g_per_cm3": 7.02}, "thermal_conductivity": {"method": "Calculated by the harmonic theory of Allen and Feldman, in r²SCAN+rVV10 without spin, by our plane-wave PAW DFT code. That relaxed the cell's atoms again at its volume, to 0.003 eV/Å, and found its force constants by perturbation theory, at 500 eV and Γ. They were interpolated to 4×4×4 wavevectors, with the long-ranged forces of the Born charges. A mode's diffusivity sums its couplings to the others by the heat flux, and we gave that sum's delta function a Gaussian's standard deviation of 1.4 meV, which is four spacings of the lower half of the modes. The modes have Bose–Einstein statistics, and the structure is frozen at every temperature. Anharmonicity, the long free paths of sound waves, any electrons' heat and a film's interfaces are left out.", "known_error": "It usually reads low, and it failed its check on films. For about 55 bulk oxide glasses at room temperature, it gave a median 0.8 of the measured value, and 0.65 to 1.1 for eight in ten. About a quarter of those were measured as diffusivities, which we multiplied by our own heat capacities. For 19 oxide and nitride films the median was 0.8 too, but that range was 0.5 to 1.6, and it predicted the changes between one laboratory's films no better than assuming none. In–Zn and In–Ga–Zn oxides read 0.45 to 0.75, and no oxide of Hf or Zr could be checked. Other temperatures are nearly unchecked, and the cold values can be much lower still, as Si₃N₄'s was at 100 K.", "at_300_k_w_per_m_k": 0.732, "along_x_y_and_z_at_300_k_w_per_m_k": [0.71, 0.742, 0.743], "by_temperature_w_per_m_k": {"100 K": 0.324, "150 K": 0.465, "200 K": 0.578, "250 K": 0.666, "300 K": 0.732, "400 K": 0.819, "500 K": 0.871, "600 K": 0.903}}, "dielectric_response": {"method": "Perturbation theory in r²SCAN+rVV10 by our DFT code, on a shifted 2×2×2 mesh, with the ions' part from the harmonic modes at Γ. One soft mode can dominate that part in a cell.", "known_error": "These weren't themselves checked against measurements. In 356 oxide cells both constants were a median 2% above those of a method in VASP, whose static constant erred by about 25% against measured oxides. That one was 1.6 to 1.8 times too high for five of nine films with much La or Zr, and only 0.4 to 0.6 of the four highest measured constants, those of Nb₂O₅, SrTa₂O₆, LaLuO₃ and a bismuth borate.", "electronic_dielectric_constant": 4.36, "static_dielectric_constant": 16.8, "mean_born_charges_e": {"Al": 2.93, "Hf": 4.74, "N": -2.82, "O": -2.27, "Si": 3.35}}, "run_times": ["r²SCAN+rVV10 relaxation, perturbation theory with a field and Allen–Feldman sums in our DFT code (98 atoms): 611 s on 16 vCPUs (AMD EPYC)."]}